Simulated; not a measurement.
{"formula": "Y3ScFe8", "space_group": "R3m", "property": "relaxed structure and formation energy", "method": {"name": "r²SCAN", "program": "dft", "known_error": "On magnetic metals in our tests, it missed measured formation enthalpies by 0.08 eV per atom and volumes by 2% on average. Its competing phases and elements may have used any of our builds. Put on one zero, their energies agreed within 0.13 meV per atom in nine of ten, but about one magnetic run in fifty ended in another state."}, "notes": ["A learned potential took the relaxation's first steps, and DFT finished it. No distortion of lower symmetry was looked for, except any that an order of spins or orbitals brings, so the crystal may be unstable against one.", "The hull is built from a list of measured and predicted phases of these elements, in the same method. Most of those were relaxed by a learned potential and then loosely by DFT, which in a few left the potential's cell as it was.", "In our tests the cohesive energies of 22 transition metals missed by 0.4 eV per atom on average, and a compound carries its elements' errors in proportion.", "The states at the Fermi level are averaged over about 0.1 eV.", "A label such as Y1 counts that element's sites, in the structure's order.", "Our list of phases has no other structure of this formula, so none was compared.", "r²SCAN puts the magnetic metals Cr, Fe and Co too low in energy beside many of their compounds, so one that has been made can seem unstable, most of all where that element is among its competing phases. In our tests, the formation energies of CoSb, Co₂P, Zr₂Co, HfCo₂, FeGe, FeSi and Cr₃Si lay about 0.1 to 0.2 eV per atom above measured ones, but those of Pt's alloys with Cr or Fe (CrPt₃, FePt, FePt₃ and Fe₃Pt) lay about as far below.", "r²SCAN can give a metal moments that are too large, or that the real one lacks, and can choose the wrong order."], "values": {"formation_energy_eV_per_atom": -0.001, "energy_above_hull_meV_per_atom": 51, "cohesive_energy_eV_per_atom": 4.48, "band_gap_eV": 0.0, "states_at_fermi_level_per_eV_per_atom": 1.07, "unenhanced_sommerfeld_coefficient_mJ_per_K2_per_mol_of_atoms": 2.52, "density_g_per_cm3": 6.52, "volume_Å3_per_atom": 16.11, "magnetic_order": "ferrimagnetic", "kind_of_order_is_decided_in_this_method": true, "net_moment_μB_per_formula_unit": 14.62, "dimensions_of_bonding": 3, "is_polar": true, "nearest_neighbours_Å": {"Fe–Fe": 2.54, "Y–Fe": 2.96, "Sc–Fe": 2.98}, "neighbours": {"Y1": "12 Fe (3 at 2.96 and 9 at 3.01 Å), 3 Sc at 3.14 Å and 1 Y at 3.18 Å", "Y2": "12 Fe (3 at 3.02, 6 at 3.04 and 3 at 3.06 Å) and 4 Y (3 at 3.16 and 1 at 3.18 Å)", "Y3": "12 Fe (9 at 3.02 and 3 at 3.10 Å), 1 Sc at 3.13 Å and 3 Y at 3.16 Å", "Sc": "12 Fe (3 at 2.98, 6 at 3.00 and 3 at 3.02 Å) and 4 Y (1 at 3.13 and 3 at 3.14 Å)", "Fe1": "6 Fe (3 at 2.54 and 3 at 2.56 Å), 3 Y at 3.01 Å and 3 Sc at 3.02 Å [icosahedron]", "Fe2": "6 Fe (3 at 2.60 and 3 at 2.61 Å) and 6 Y at 3.02 Å [icosahedron]", "Fe3": "6 Fe at 2.54 to 2.60 Å, 4 Y (1 at 2.96, 2 at 3.02 and 1 at 3.06 Å) and 2 Sc at 3.00 Å [icosahedron]", "Fe4": "6 Fe at 2.55 to 2.61 Å, 1 Sc at 2.98 Å and 5 Y (2 at 3.01, 2 at 3.04 and 1 at 3.10 Å) [icosahedron]"}, "lowest_mixture_of_other_formulas": [{"formula": "Y6Fe23", "space_group": "Fm-3m", "share_of_atoms": 0.63, "formation_energy_eV_per_atom": -0.017, "structure_is_from": "the Materials Project"}, {"formula": "ScFe2", "space_group": "Fd-3m", "share_of_atoms": 0.25, "formation_energy_eV_per_atom": -0.164, "structure_is_from": "the Materials Project"}, {"formula": "Y", "share_of_atoms": 0.12}], "energy_above_that_mixture_meV_per_atom": 51}, "structure": {"cell": {"a": 5.145, "c": 25.289}, "sites": [["Y", "3a", 0, 0, 0], ["Y", "3a", 0, 0, 0.1259], ["Y", "3a", 0, 0, 0.5023], ["Sc", "3a", 0, 0, 0.6261], ["Fe", "3a", 0, 0, 0.3133], ["Fe", "3a", 0, 0, 0.8139], ["Fe", "9b", 0.1659, 0.8341, 0.8985], ["Fe", "9b", 0.1681, 0.8319, 0.3952]], "relaxed_in": "r²SCAN", "before_relaxation": {"source": "a calculated one from the Alexandria database", "space_group": "R3m", "cell": {"a": 5.091, "c": 24.92}, "sites": [["Y", "3a", 0, 0, 0], ["Y", "3a", 0, 0, 0.126], ["Y", "3a", 0, 0, 0.5028], ["Sc", "3a", 0, 0, 0.6265], ["Fe", "3a", 0, 0, 0.3133], ["Fe", "3a", 0, 0, 0.8141], ["Fe", "9b", 0.1664, 0.8336, 0.8986], ["Fe", "9b", 0.1677, 0.8323, 0.3956]]}}, "notes_on_the_results": {"notes": ["The formation energy is relative to hcp Y (ferromagnetic in r²SCAN, unlike the real metal; the moments lower that metal by about 40 meV per Y atom), hcp Sc (ferromagnetic in r²SCAN, unlike the real metal; the moments lower that metal by about 40 meV per Sc atom) and ferromagnetic bcc Fe.", "The relaxed crystal is itself among the listed phases, one from Alexandria."]}, "run_times": {"relaxation_and_ground_state": ["The learned potential PET-OMat, first guess at the structure, which DFT may not use (12 atoms): 11 s on 4 vCPUs (AMD EPYC).", "r²SCAN single point, 2 runs (12 atoms, spin-polarised): 42 s (64 k-points) and 68 s (256 k-points, light settings) on 4 vCPUs (AMD EPYC).", "r²SCAN relaxation, 7 runs (spin-polarised): from 23 s (12 atoms, 196 k-points, 5 steps) to 2.0 min (12 atoms, 196 k-points, 8 steps) on 16 vCPUs, summing to 6.5 min.", "r²SCAN single point, 9 runs (12 atoms, 256 k-points, light settings): from 19 s to 59 s (spin-polarised) on 4 vCPUs (AMD EPYC), summing to 5.5 min.", "r²SCAN single point, 15 runs (spin-polarised): from 16 s to 47 s (both of those: 24 atoms, 128 k-points, light settings) on 16 vCPUs (AMD EPYC), summing to 7.1 min.", "r²SCAN single point with band energies (12 atoms, 512 k-points, bands at 150 k-points, spin-polarised): 39 s on 16 vCPUs (AMD EPYC).", "Together these used 4.3 vCPU-hours."]}}